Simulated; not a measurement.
{"formula": "Nb2Ru3Al", "space_group": "Cmmm", "property": "Mössbauer parameters", "of": {"nucleus": "99Ru"}, "method": {"name": "r²SCAN", "program": "dft", "known_error": "In our tests its isomer shifts missed 11 measured ones by 0.06 mm/s on average, of a range of 1.9."}, "notes": ["The parameters are for atoms at rest. Velocities are for the γ ray of 89.4 keV. The coupling is eQVzz, for the excited level's tabulated quadrupole moment Q of +231 mb (Stone, IAEA, INDC(NDS)-0833, 2021). A site's number counts its element's sites in the structure's order.", "The isomer shift is against Ru metal, from the density at the nucleus by a straight line that is fitted to the measured shifts of 11 sites. Four of those are complex ions, which we calculated in salts of our own choice. We haven't compared this nucleus's calculated couplings with measured ones.", "Where the asymmetry is near 1, the signs and Vzz's axis say little."], "values": {"sites": {"Ru1": {"isomer_shift_mm_per_s": -0.25, "quadrupole_coupling_mm_per_s": 0.27, "Vzz_1e21_V_per_m2": 3.48, "asymmetry": 0.69, "Vzz_axis": "along b"}, "Ru2": {"isomer_shift_mm_per_s": -0.09, "quadrupole_coupling_mm_per_s": -0.17, "Vzz_1e21_V_per_m2": -2.23, "asymmetry": 0.88, "Vzz_axis": "along b"}}, "mean_isomer_shift_mm_per_s": -0.15}, "structure": {"cell": {"a": 4.365, "b": 13.218, "c": 3.11}, "sites": [["Nb", "4i", 0, 0.3364, 0], ["Ru", "2c", 0.5, 0, 0.5], ["Ru", "4j", 0, 0.1635, 0.5], ["Al", "2a", 0, 0, 0]], "relaxed_in": "r²SCAN", "starting_structure": "a calculated one from the Alexandria database"}, "ground_state": {"method": "r²SCAN", "program": "dft", "energy_above_hull_meV_per_atom": 86, "magnetic_order": "none"}, "notes_on_the_results": {"notes": ["By Löwdin's projections, Ru1's d orbitals hold 7.44 electrons, and dxy + dx²−y² − (dxz + dyz)/2 − dz² is +0.12, with z along the axis of Vzz; Ru2's d orbitals hold 7.35 electrons, and dxy + dx²−y² − (dxz + dyz)/2 − dz² is −0.06, with z along the axis of Vzz. These counts move charge from anions to cations, so they compare only between sites with like neighbours, and to about 0.03 electron. A positive imbalance makes Vzz more positive, but uneven p orbitals, which aren't counted, often outweigh it."]}, "run_times": {"this_property": ["r²SCAN single point with electric field gradients (6 atoms, 4,500 k-points): 23 s on 16 vCPUs (Intel Xeon).", "r²SCAN single point with electric field gradients (6 atoms, 2,112 k-points): 43 s on 4 vCPUs (Intel Xeon).", "r²SCAN single point (6 atoms, 972 k-points): 27 s on 4 vCPUs (Intel Xeon).", "Together these used 11 vCPU-minutes."]}}